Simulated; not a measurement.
{"formula": "CuBr", "space_group": "F-43m", "property": "the elastic constants, and the bulk, shear and Young's moduli", "method": {"name": "small strains, starting from the crystal as relaxed in rev-vdW-DF2", "program": "VASP 6.6.1", "run_in": "rev-vdW-DF2", "as_run": ["VASP strained the relaxed crystal, in rev-vdW-DF2."], "in_general": "The cell is strained slightly along each independent direction, its atoms are relaxed, and the elastic constants are read from the stresses, in the ground state's own method and magnetic order. The moduli are Hill's means for a dense polycrystal at 0 K. They say how a perfect crystal gives at first, and nothing of when it yields or breaks. Our DFT code, VASP or ABINIT gives the forces and stresses, and our own scripts fit the constants to them. Outside our DFT code they also relax the atoms, and they correct VASP's stress for its cutoff."}, "notes": ["VASP strained the relaxed crystal, in rev-vdW-DF2."], "values": {"bulk_modulus_in_GPa": 48, "shear_modulus_in_GPa": 10, "Young's_modulus_in_GPa": 29}, "structure": {"cell": {"a": 5.676}, "sites": [["Cu", "4a", 0, 0, 0], ["Br", "4c", 0.25, 0.25, 0.25]], "relaxed_in": "rev-vdW-DF2", "starting_structure": "a measured one from the Crystallography Open Database"}, "notes_on_the_results": {"notes": ["Elastic constants in GPa (atoms relaxed under strains of about 1%): C₁₁ = 55.0, C₁₂ = 43.9, C₄₄ = 15.7.", "A polycrystal, by Hill's mean: bulk modulus 47.6 GPa, shear modulus 10.3 GPa, Young's modulus 28.9 GPa, Poisson's ratio 0.40."]}, "run_times": {"this_calculation": ["The learned potential PET-OMat, finite-difference Hessian to precondition DFT's relaxation, 2 runs (2 atoms): 8 s each on 4 vCPUs (AMD EPYC).", "VASP, rev-vdW-DF2 relaxation in a fixed cell for the elastic constants, 2 runs (2 atoms, 20×20×20 k-mesh, 2 steps): 2.5 to 3.3 min each on 16 vCPUs.", "Together these used 93 vCPU-minutes."]}}